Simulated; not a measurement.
{"formula": "HfTiZnIn", "space_group": "P4mm", "property": "Bader charges", "method": {"name": "r²SCAN, with Bader's analysis of the density", "program": "our DFT code", "known_error": "In our tests on over 100 crystals, our DFT code's and VASP's mean charges of an element differed by 0.01 e in the median, and by about 0.3 e at most, in perchlorates, where our DFT code's match a calculation with all the electrons."}, "notes": ["A Bader charge is not an oxidation state: in a salt it's usually smaller, and in an alloy it also counts how the atoms share the space.", "Our own script averages the atoms' charges, and gives any maximum of the density on a bond between two like atoms of a non-metal or metalloid to those atoms.", "Electrons between the atoms, as in an electride, count as an atom's unless the density has a maximum there.", "The values leave out spin–orbit coupling.", "The remaining notes are on the crystal's structure and ground state.", "r²SCAN can give a metal moments that are too large, or that the real one lacks, and can choose the wrong order."], "caution": "The crystal's structure or ground state is in some doubt; see the notes after the results.", "structure": {"cell": {"a": 2.992, "c": 8.264}, "sites": [["Hf", "1a", 0, 0, 0], ["Ti", "1a", 0, 0, 0.4521], ["Zn", "1b", 0.5, 0.5, 0.233], ["In", "1b", 0.5, 0.5, 0.7166]], "relaxed_in": "r²SCAN", "starting_structure": "a calculated one from the Alexandria database"}, "values": {"mean_charges_e": {"Hf": 0.87, "Ti": 0.99, "Zn": -1.05, "In": -0.81}, "mean_basin_volumes_Å3": {"Hf": 17.2, "Ti": 13.3, "Zn": 19.2, "In": 24.2}}, "ground_state": {"method": "r²SCAN", "program": "our DFT code", "energy_above_hull_meV_per_atom": 43, "magnetic_order": "ferromagnetic", "kind_of_order_is_decided_in_this_method": false}, "notes_on_the_results": {"notes": ["The remaining notes are on the crystal's structure and ground state.", "The magnetic order is undecided, since the lowest states are too close to rank with confidence."]}, "run_times": {"this_property": ["Our DFT code, r²SCAN single point with Bader charges (4 atoms, 3,072 k-points, spin-polarised): 2.9 min on 4 vCPUs (AMD EPYC)."]}}